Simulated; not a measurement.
{"fragment": "SiHI2", "formula": "SiHI2", "covered_by": "O*, 23 in the cell, or 17.0 a nm²", "face": "Mo₃Si(110)", "about": "Part of a network of reactions for the thermal atomic layer deposition of Mo3Si on itself. The slab was cut from the crystal at rev-vdW-DF2's lattice (a = 4.891 Å), and is 6.7 Å thick, with its lowest 44% of atoms held and Si outermost. In rev-vdW-DF2 it had the lowest surface energy of 15 endings of 5 low-index faces that aren't polar, each in its smallest cell, at chemical potentials midway between those of the film's equilibria with its two neighbouring solids. In rev-vdW-DF2's tests of this slab with Cl, CO and an adatom, a finer k-mesh than the energies' moved an energy of adsorption by up to 0.008 eV (0.5%), a wider cell (where the site was the same) by 0.005 eV (0.3%), and more held layers by 0.05 eV (3.1%), where the percentages are of those energies' mean size.", "method": "Plane-wave PAW DFT in our DFT code. rev-vdW-DF2 made the structures and vibrations, from starts that learned potentials proposed, and r²SCAN+rVV10, optB88-vdW and RPBE are single points on those structures. optB88-vdW is close kin to rev-vdW-DF2, so their agreement shows little. RPBE has no dispersion, so it binds large fragments too weakly, to the slab and to each other. A star marks what is adsorbed. Energies are electronic, with no zero-point energy unless they say so. PET-MAD ran with D3 dispersion. The slab is Mo48Si24, with its lowest 32 atoms held, in a cell of 1.35 nm² by 25 Å, with a dipole correction. Its k-mesh is 2×2 shifted for structures and 3×3 shifted for energies, which are extrapolated from a Gaussian smearing of 0.2 eV. Each energy had a search for lower electronic states. rev-vdW-DF2's also tested for a magnet, and the other methods have spin only where it found one. In a bond or a structure the slab's atoms are marked (s) and the layer's (l), and z is from the slab's highest atom under the layer alone. Atoms count as bonded within 1.22 times the sum of their covalent radii plus 0.1 Å, and hollows of different stacking aren't told apart. Wavenumbers are with the slab held still, so by the reduced mass the stretch of a bond to one of its atoms is too low, by up to about half where that atom is much the lighter. The layer is held still too, so the stretch of a heavy atom's bond to one of its light atoms can be several times too low. The layer's copies are spectators, and whatever the equation names is added to them. Every structure has that same count, which stay whole on the slab but are arranged anew, and its energy is taken against the layer alone, as its own search arranged it, which needn't be the lowest way. What is added can squeeze the spectators into the rest of a small cell, which can cost more than on a wide face at this coverage. Only a metal atom that is added, bare or in a complex, may bond to spectators, and not if one of its ligands is their like. Any other bond to one counts as another species, and so as another step. Whether such a layer would form, or last at a process's temperature, isn't tested here.", "the_layer_alone_in_rev-vdW-DF2": {"copies_by_their_bonds": {"O to 2 Mo and 1 Si": 15, "O to 1 Mo and 1 Si": 3, "O to 2 Si": 2, "O to 1 Mo and 2 Si": 1, "O to 4 Mo and 1 Si": 1, "O to 3 Mo and 1 Si": 1}, "copies_under_a_slab_atom": 3, "it_rebuilds_the_face": "It moves atoms of the slab by up to about 1.2 Å."}, "known_errors": ["Against 9 binding energies of H, O and small molecules on Ru, Rh and Ir, derived from measurements, the mean absolute error was 0.33 eV (29% of the mean size) in rev-vdW-DF2, 0.49 (43%) in r²SCAN+rVV10, 0.33 (29%) in optB88-vdW and 0.29 (25%) in RPBE. In rev-vdW-DF2, all of them were too strong. RPBE's error is mostly that of NH₃ and two alkanes, which it binds too weakly or not at all. In rev-vdW-DF2, 7 differences between them of over 0.2 eV (0.61 on average) were 25% off, and 100% had the right sign. So rev-vdW-DF2 missed our pass mark (0.2 eV and 25%, with differences under 50% off and 85% right in sign). Trends between faces are barely tested. No measured case had a halogen, a precursor or a large ligand, or was on Mo or a compound.", "That check is of clean faces. Among spectators only two values were checked, water's binding among O on Ru and CO's barrier to burning among O on Rh (with 0.44 of a layer, against the measured 0.5), and the mean absolute error was 0.18 eV (20% of the mean size) in rev-vdW-DF2, 0.33 (37%) in r²SCAN+rVV10, 0.18 (21%) in optB88-vdW and 0.27 (30%) in RPBE. These are too few for a pass.", "A lower arrangement may exist. A fragment that is no step's reactant has seldom had such a start.", "Of 161 random states and tops on covered faces, a search twice as long from another seed found one lower by over 0.1 eV for 29 (18%), by 1.12 eV at most, and only a higher one for 25. It found one for 1 of the 2 that had none.", "In 14 random cases with no spin in the narrower cells, VASP's r²SCAN+rVV10 gave the saddles' heights over their two ends within 0.008 eV of this program's on average (1.0% of their mean size), and 0.04 eV at worst."], "search": "The learned potential PET-MAD relaxed 120 starts, and then 64 changes to the lowest. Some were set aside, as two spectators came within bonding distance (59 starts); it bonded to a spectator (27 starts); one of the slab's atoms left its site (23 starts); it broke up (1 start). Another learned potential relaxed the lowest again. DFT relaxed 3 of the proposed structures.", "reaction": "2 HI(g) + SiH4(g) → SiHI2* + 2.5 H2(g)", "its_energy_eV": {"covered": {"r²SCAN+rVV10": -3.47, "optB88-vdW": -3.48, "RPBE": -2.41, "signs": "agree"}, "clean": {"rev-vdW-DF2": -3.33, "r²SCAN+rVV10": -3.3, "optB88-vdW": -3.33, "RPBE": -2.11}}, "rise_from_the_clean_face_eV": {"r²SCAN+rVV10": -0.17, "optB88-vdW": -0.15, "RPBE": -0.3, "signs": "too near zero to tell"}, "in_rev-vdW-DF2": {"bonded": "Si to 1 Si", "bonded_on_the_clean_face": "I to 1 Mo (×2); Si to 1 Mo", "bonds_to_the_slab_Å": {"Si2–Si(s)": [2.35]}, "own_bonds_Å": {"I1–Si2": 2.46, "Si2–H3": 1.49, "Si2–I4": 2.46}, "bader_charge_e": 0.14, "bader_charges_e": {"I1": -0.45, "Si2": 1.65, "H3": -0.61, "I4": -0.46}, "work_function_eV": {"the_layer_alone": 5.8, "with_it": 5.73}, "wavenumbers_cm-1": "14 26 30 47 60 99 254 372 382 675 695 2161", "moment_of_the_cell_μB": {"the_layer_alone": 0.66, "with_it": 0}, "to_the_nearest_spectators_Å": ["Si2–O(l) 3.27", "Si2–O(l) 3.34", "Si2–O(l) 3.39"], "structure_Å": "I1 0.00 0.00 2.86; Si2 -2.43 0.34 2.65; H3 -2.79 1.40 3.63; I4 -3.76 -1.65 3.22; Si(s) -2.97 1.04 0.47; O(l) -3.09 2.69 0.47; O(l) -4.36 0.32 -0.08; O(l) -1.85 0.64 -0.68"}, "doubts": ["Some of these results are doubtful; see the notes after them."], "notes_on_the_results": {"doubts": ["SiHI2*, with the layer, moves an atom of the slab by about 1.8 Å, so it doesn't simply lie on the face as that was cut.", "In rev-vdW-DF2 1 of 5 starts of SiHI2* on the clean face didn't stay as they were. The lowest of those became SiI2* + H*, 0.47 eV above the given state, which may be short-lived."]}, "run_times": ["a search for a fragment's layers with the learned potential PET-MAD (104 atoms): 3,660 s on 16 vCPUs (AMD EPYC).", "anneals by molecular dynamics, and relaxations with a learned potential, and not DFT (95 atoms): 125 s on one shared H100.", "relaxations with a learned potential, and not DFT, 2 runs (95 to 99 atoms): 1 to 3 s each on one shared H100.", "rev-vdW-DF2 relaxation of a slab in our DFT code, 8 runs (95 to 99 atoms): 101 to 306 s each on 16 vCPUs (AMD EPYC, Intel Xeon).", "rev-vdW-DF2 single point on a slab in our DFT code, with a search for lower electronic states, 6 runs (95 to 99 atoms): 43 to 1,307 s each on 16 vCPUs (AMD EPYC, Intel Xeon).", "a search for a fragment's poses with the learned potential PET-MAD (76 atoms): 358 s on 16 vCPUs (AMD EPYC).", "a search for a fragment's poses among spectators with the learned potential PET-MAD (99 atoms): 1,396 s on 16 vCPUs (Intel Xeon).", "r²SCAN+rVV10 single point on a slab in our DFT code, with a search for lower electronic states, 3 runs (95 to 99 atoms): 508 to 768 s each on 16 vCPUs (AMD EPYC, Intel Xeon).", "optB88-vdW single point on a slab in our DFT code, with a search for lower electronic states, 3 runs (95 to 99 atoms): 69 to 455 s each on 16 vCPUs (AMD EPYC).", "RPBE single point on a slab in our DFT code, with a search for lower electronic states, 3 runs (95 to 99 atoms): 57 to 302 s each on 16 vCPUs (AMD EPYC, Intel Xeon).", "rev-vdW-DF2 force constants of an adsorbate by finite differences in our DFT code (99 atoms): 1,218 s on 16 vCPUs (Intel Xeon)."]}